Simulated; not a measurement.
{"property": "capture of carriers at a defect's level", "host": "α-Al₂O₃", "formula": "Al2O3", "space_group": "R-3c", "defect": "Ge on a site of Al next to Y on a site of Al", "symbol": "Ge_Al–Y_Al", "level": "(-1/-2)", "series": ["Capture at the levels of Ge_Al–Y_Al in α-Al₂O₃", "Capture at the (-1/-2) level of Ge_Al in α-Al₂O₃, alone and with a neighbouring defect", "Capture at the (-1/-2) level of Y_Al in α-Al₂O₃, alone and with a neighbouring defect"], "method": "Every value is calculated by DFT, and not measured, in our plane-wave PAW DFT code. Each is under its method's name: the screened hybrid HSE06; DD-r²SCAN, which is r²SCAN with a share of 1/ε∞ = 0.322 of unscreened exact exchange; the middle-range hybrid HISS; or plain r²SCAN, whose gap is too narrow. The cell has 190 sites, on r²SCAN's lattice, with one mean-value k-point and smooth cutoffs centred on 510 eV (HSE06 and HISS) and 540 eV (DD-r²SCAN and r²SCAN). Each charge's start came from a search of many sites, shapes and spins in r²SCAN and HSE06, on an earlier build. HSE06 relaxed those starts. To find two states that a downhill path joins, one charge's structure is then given the other charge and relaxed. Each method relaxed both states at those spins, and followed each along the line through the minima, with closed shells kept unpolarised. Lower electronic states were searched for at both minima's structures, and not at the other points. The points take a looser SCF tolerance than the default, which moved a test's energy by under 0.2 meV. Where the carrier leaves its orbital on the defect, the difference of the two curves is extended as a straight line. Levels have Kumagai and Oba's correction (Phys. Rev. B 89, 195205), and count from that method's own band edges. The ions beyond the cell are added, as a second vibration that a point charge displaces, to the relaxation energies, Huang–Rhys factors, light, barriers and cross-sections. Cross-sections follow Alkauskas, Yan and Van de Walle (Phys. Rev. B 90, 075202), on each method's anharmonic curves. All take HSE06's electron–phonon coupling with the bands within 26 meV of the edge, uncorrected for the cell's charge, and a point charge's Sommerfeld factor at HSE06's harmonic mean mass. That analysis is by our own code. There is no spin–orbit coupling, dispersion term, vibrational entropy or narrowing of the gap by vibrations.", "lab_check": {"result": "This kind missed most of the marks that were set before it was compared with measurements. Only its levels passed. The figures are HSE06's, mostly for Si, Ge and GaN, and no gate oxide or silicon nitride was checked.", "levels": "Passed in HSE06 and DD-r²SCAN, and missed in the other two. 55 of 57 were found, and missed by 0.13 eV on average (10% of the gap), and by up to 0.67. DD-r²SCAN's missed by 0.13, HISS's by 0.18 and r²SCAN's by 0.28. Differences within a host missed by 0.14 eV, which is 90% of their mean size, though those over 0.2 eV had the right sign in 93% of pairs. The only three in oxides (Ga₂O₃ and ZnO) were all about 0.4 eV too shallow (34 to 71% of their depth). HSE06's gaps of GaN and AlN are 8% too narrow, and the other hybrids' 5 to 16% too wide. Oxides' gaps may be further off.", "relaxation_energies": "Missed. 20 were too large by 0.17 eV on average (53% of the measured mean), as an offset and not a factor, and the other hybrids' were larger still. In GaN about 0.07 eV of that comes from how the measured ones are defined. Changes within a host were good to 28%, and those over 0.1 eV had the right sign in 96% of pairs. Ten phonon energies were 37% too low, largely as they leave out the ions beyond the cell.", "light": "Missed. All 16 energies were too low, by 0.45 eV on average (17%; DD-r²SCAN's missed by 12% and HISS's by 11%) and by up to 1.3 in ZnO, though changes over 0.2 eV within a host all had the right sign. Ten widths in GaN were within 11% on average, but their order was unreliable.", "cross_sections": "Missed badly. 30 of 44 got a value. The 16 that release under three times their relaxation energy were off by a median factor of 10, and by up to 10⁵. The other 14 were off by a median factor of about 6,000, and by up to 10¹⁰ or more, nearly all too low, as were all 7 at attractive centres.", "barriers": "Missed. The cross-sections' own had a value for only 11, which missed by 0.02 eV on average, or as much as their size. Of the 16 classical barriers on the curves, 8 were under 0.1 eV, and the rest were 0.12 to 2.3 eV. So a high barrier or a small cross-section here doesn't show that the real capture is slow."}, "known_error": "A random sample, of 69 levels of 25 defects, was repeated in HSE06 in a cell about twice as large, at one k-point. In gaps over 2 eV the levels moved by 0.3% of the gap on average, the relaxation energies by 1.5% of their mean and the barriers by 5% of theirs. In narrower gaps those were 1.3%, 7% and 27%, the last mostly in a few cases. Cross-sections typically moved under twofold, but at worst by over 10⁵ (in Ge). By the later, fuller set of those repeats, about one in nine distances between the minima, and one in seven Huang–Rhys factors, moved by 10% or more. Searching 26 crossings in all coordinates changed their barriers by about 20% of their mean, and lowered 5 by over 0.1 eV. In a small cell, VASP's HSE06 repeated 172 sums of the two relaxation energies to 0.3% of their mean in the wider gaps, and to 0.5% in the narrower. In one more it ended in another electronic state, and was 55% higher. A barrier that rests on an extended curve is rough. Searching 61 defects again, with three times the random moves, found a lower state at 7 of their 183 stable charges (4%).", "definitions": "Q is the mass-weighted distance along the straight line from the higher charge's minimum (x = 0) to the lower's (x = 1). A charge's relaxation energy is its energy at the other's structure above its own minimum. Its phonon energy is from the cell's curvature along Q about that minimum, and its Huang–Rhys factor counts the phonons in its relaxation. A barrier on the curves is the least classical energy at which the two states meet, with the carrier at its band's edge. Tunnelling or a crossing off the line can make a real activation energy far lower, and a repulsive centre's field adds to it. Marcus's is (released − λ)²/4λ, for the mean relaxation energy λ, where the two are within twofold. A capture is inverted if it releases more than the final charge's relaxation energy. Light's energies are vertical ones, between the level and that band's edge. They're given where they lie in the gap and both charges keep the carrier on the defect, and don't show that it glows. A width is at half height, for a Gaussian. It takes one vibration along the line for all those in the cell, and so is narrower than they would give wherever soft and stiff ones both take part. A cross-section is for direct capture by many phonons alone, into one final structure, and is the coefficient over √(3kT/m), with the density-of-states mass. It leaves out capture through excited or hydrogen-like states, other vibrations, Auger capture and light, so a real one can be far larger. The carrier is taken to be in its band, though many oxides trap holes by themselves. A host's atom between the sites, with an empty site beside it, has sometimes just swung aside by about 1 Å, with its bonds whole. A small v is a vacancy.", "notes_with_values_in_HSE06_unless_they_name_another_method": ["Some of these results are doubtful; see the notes after them."], "band_gap_eV": {"HSE06": 8.11, "DD-r²SCAN": 10.15, "HISS": 9.45, "r²SCAN": 7.15}, "level_above_valence_band_eV": {"HSE06": 7.36, "DD-r²SCAN": 8.42, "HISS": 8.05, "r²SCAN": 6.54}, "distance_between_the_minima_u½Å": {"HSE06": 3.87, "DD-r²SCAN": 3.74, "HISS": 3.81, "r²SCAN": 3.8}, "longest_move_of_an_atom_Å": {"HSE06": 0.33, "DD-r²SCAN": 0.31, "HISS": 0.31, "r²SCAN": 0.32}, "part_of_each_relaxation_energy_from_ions_beyond_the_cell_eV": 0.39, "states": [{"charge": -1, "net_spin_μB": 0, "structure_in_HSE06": "One Ge lies on a 6-fold site of Al, with 6 O at 1.94 to 2.46 Å. One Y lies on a 6-fold site of Al, with 6 O at 2.16 Å and 1 Ge at 2.67 Å. Those two atoms are 2.67 Å apart.", "relaxation_energy_eV": {"HSE06": 1.64, "DD-r²SCAN": 1.8, "HISS": 1.79, "r²SCAN": 1.6}, "phonon_energy_meV": {"HSE06": 29, "DD-r²SCAN": 33, "HISS": 33, "r²SCAN": 29}, "Huang_Rhys_factor": {"HSE06": 46.0, "DD-r²SCAN": 46.0, "HISS": 46.0, "r²SCAN": 45.0}}, {"charge": -2, "net_spin_μB": 1, "structure_in_HSE06": "One Ge lies 0.53 Å from a 6-fold site of Al, with 3 O at 2.04 Å. One Y lies 0.36 Å from a 6-fold site of Al, with 6 O at 2.11 to 2.22 Å. Those two atoms are 2.82 Å apart.", "relaxation_is_a_rough_one_from_an_extended_curve_in": "HSE06 and r²SCAN", "relaxation_energy_eV": {"HSE06": 1.92, "DD-r²SCAN": 2.27, "HISS": 2.26, "r²SCAN": 1.8}, "phonon_energy_meV": {"HSE06": 31, "DD-r²SCAN": 35, "HISS": 35, "r²SCAN": 31}, "Huang_Rhys_factor": {"HSE06": 53.0, "DD-r²SCAN": 57.0, "HISS": 58.0, "r²SCAN": 49.0}}], "electron_capture": {"reaction": "Ge_Al–Y_Al(-1) + e⁻ → Ge_Al–Y_Al(-2)", "centre": "repulsive", "energy_released_eV": {"HSE06": 0.76, "DD-r²SCAN": 1.73, "HISS": 1.4, "r²SCAN": 0.61}, "barrier_rests_on_an_extended_curve_in": "DD-r²SCAN and HISS", "barrier_on_the_curves_eV": {"DD-r²SCAN": 0.04, "HISS": 0.09}, "Marcus's_barrier_eV": {"HSE06": 0.15, "DD-r²SCAN": 0.01, "HISS": 0.05, "r²SCAN": 0.17}, "absorbed_light_that_frees_the_carrier_eV": {"HSE06": 2.4, "DD-r²SCAN": 3.53, "HISS": 3.18, "r²SCAN": 2.21}, "direct_multiphonon_cross_section_at_300_K_cm²": {"HSE06": 9.5e-20, "DD-r²SCAN": 1.6e-17, "HISS": 2.5e-18, "r²SCAN": 3.4e-20}, "its_range_among_the_hybrids_in_decades": 2.2, "in_HSE06": {"coupling_eV_per_u½Å": 0.023, "coupling_taken_at": "Ge_Al–Y_Al(-2)", "Sommerfeld_factor_at_300_K": 0.011, "coefficient_at_300_K_cm³_per_s": 1.8e-12, "cross_section_cm²": {"150 K": 1.1e-21, "450 K": 7.8e-19}, "its_activation_energy_near_300_K_eV": 0.15}}, "hole_capture": {"reaction": "Ge_Al–Y_Al(-2) + h⁺ → Ge_Al–Y_Al(-1)", "centre": "attractive", "energy_released_eV": {"HSE06": 7.36, "DD-r²SCAN": 8.42, "HISS": 8.05, "r²SCAN": 6.54}, "barrier_on_the_curves_eV": {"HSE06": "over 2.5", "DD-r²SCAN": "over 2.5", "HISS": "over 2.5", "r²SCAN": "over 2.5"}, "Marcus's_barrier_eV": {"HSE06": "over 2.5", "DD-r²SCAN": "over 2.5", "HISS": "over 2.5", "r²SCAN": "over 2.5"}, "emitted_light_eV": {"HSE06": 5.72, "DD-r²SCAN": 6.62, "HISS": 6.26, "r²SCAN": 4.94}, "its_width_at_0_K_eV": {"HSE06": 0.61, "DD-r²SCAN": 0.62, "HISS": 0.62, "r²SCAN": 0.61}, "doubts_on_the_cross_section": "In HSE06 the capture releases over three times its relaxation energy, where one vibration gives far too little, and other routes usually take over. An attractive centre often captures much faster through its hydrogen-like states.", "direct_multiphonon_cross_section_at_300_K_cm²": {"HSE06": "under 1e-24", "DD-r²SCAN": "under 1e-24", "HISS": "under 1e-24", "r²SCAN": "under 1e-24"}, "in_HSE06": {"coupling_eV_per_u½Å": 0.025, "coupling_taken_at": "Ge_Al–Y_Al(-2)", "Sommerfeld_factor_at_300_K": 31.0}}, "agreement_between_methods": {"the_level_lies": {"in the gap's upper half": "HSE06, DD-r²SCAN, HISS and r²SCAN"}, "the_lower_barrier_on_the_curves_is": {"the electron's": "HSE06, DD-r²SCAN, HISS and r²SCAN"}, "the_electron's_capture_is": {"not inverted": "HSE06, DD-r²SCAN, HISS and r²SCAN"}, "the_hole's_capture_is": {"inverted": "HSE06, DD-r²SCAN, HISS and r²SCAN"}, "range_of_λ_among_the_hybrids_as_percent_of_its_mean": 13}, "atoms_in_HSE06": {"orbital_that_takes_the_carrier": "By Löwdin's projections at x = 0.5 and one k-point, which can make like atoms differ, it has 54% on Ge1 (mostly p), 11% on Y1 (mostly d), 5% on O2 (mostly p), 5% on O1 (mostly p) and 5% on O3 (mostly p), and 2% on the half of the atoms that is furthest from the defect.", "bonds_and_near_distances_that_change_most_Å_from_-1_to_-2": ["O2–Al2 2.038 → 1.904", "O3–Al3 2.038 → 1.904", "Al1–O1 2.038 → 1.904", "O2–Ge1 1.936 → 2.038", "O3–Ge1 1.936 → 2.038", "O1–Ge1 1.936 → 2.037"], "columns": "atom | place at x = 0, in Å from the defect's middle | move to x = 1, in Å | moments at x = 0 and 1, in μB | Bader charges likewise", "nearest_atoms": ["Ge1 | 0.00 0.00 -1.33 | 0.00 0.00 -0.33 | 0.00 0.46 | 1.42 0.83", "Y1 | 0.00 0.00 1.33 | 0.00 0.00 -0.17 | 0.00 0.10 | 2.17 2.14", "O1 | -1.00 1.48 -2.08 | -0.12 0.19 0.08 | 0.00 0.04 | -1.62 -1.67", "O2 | -0.78 -1.61 -2.08 | -0.11 -0.20 0.08 | 0.00 0.04 | -1.62 -1.67", "O3 | 1.78 0.13 -2.08 | 0.22 0.01 0.08 | 0.00 0.04 | -1.62 -1.67", "O4 | 0.94 -1.63 0.26 | 0.02 -0.01 -0.03 | 0.00 0.03 | -1.63 -1.63", "O5 | 0.94 1.62 0.26 | 0.00 0.03 -0.03 | 0.00 0.03 | -1.63 -1.63", "O6 | -1.88 0.00 0.26 | -0.02 -0.01 -0.03 | 0.00 0.03 | -1.63 -1.63", "O7 | -0.81 1.69 2.41 | 0.02 -0.03 -0.01 | 0.00 0.00 | -1.67 -1.68", "O8 | 1.87 -0.15 2.41 | -0.03 -0.01 -0.01 | 0.00 0.00 | -1.67 -1.68", "O9 | -1.06 -1.54 2.41 | 0.01 0.03 -0.01 | 0.00 0.00 | -1.67 -1.68", "Al1 | -2.46 1.39 -0.66 | 0.01 0.01 0.00 | 0.00 0.01 | 2.59 2.59", "Al2 | 0.03 -2.82 -0.66 | -0.02 0.01 0.00 | 0.00 0.01 | 2.59 2.59", "Al3 | 2.43 1.43 -0.66 | 0.01 -0.02 0.00 | 0.00 0.01 | 2.59 2.59"]}, "curves_in_HSE06": {"columns": "x | Q in u½Å | the cell's energy in eV above its own minimum, of Ge_Al–Y_Al(-1) | of Ge_Al–Y_Al(-2). Brackets mark a point that the curve leaves out, as one charge's electrons are changing their state there or before it, and a dash one that wasn't obtained.", "points": ["-1.18 | -4.58 | 2.610 | –", "-0.89 | -3.43 | 1.412 | –", "-0.60 | -2.32 | 0.618 | –", "-0.32 | -1.22 | 0.163 | (1.758)", "0.00 | 0.00 | 0.000 | (1.405)", "0.25 | 0.97 | 0.091 | 0.905", "0.50 | 1.94 | 0.343 | 0.421", "0.75 | 2.90 | 0.731 | 0.107", "1.00 | 3.87 | 1.244 | 0.000", "1.29 | 4.98 | 1.995 | 0.146", "1.58 | 6.11 | 2.968 | 0.610", "1.87 | 7.23 | 4.178 | 1.407", "2.17 | 8.40 | 5.726 | 2.598"]}, "host_crystal": {"primitive_cell_Å": ["-4.7596 0.0000 0.0000", "2.3798 -4.1219 0.0000", "-2.3798 1.3740 4.3321"], "supercell_matrix": [[-2, -3, -1], [0, 2, -1], [3, 0, -1]], "nearest_image_Å": 12.7, "means_over_directions_in_r²SCAN": {"optical_permittivity": 3.1, "static_permittivity": 10.1, "mean_longitudinal_optical_phonon_meV": 108}, "masses_of_one_band_and_valley_in_HSE06": {"electron": {"density_of_states": 0.38, "harmonic_mean": 0.38}, "hole": {"density_of_states": 2.1, "harmonic_mean": 0.9}}}, "notes_on_the_results": {"notes_with_values_in_HSE06_unless_they_name_another_method": ["Ge_Al–Y_Al(-2) is never the lowest charge (a negative U), by at least 0.01 eV: -1 and -3 are equal at 7.34 eV from the valence band's edge.", "In DD-r²SCAN and HISS the carrier changes its orbital on the defect between the minima. The curves keep to one orbital, so barriers beyond that change are less sure."]}, "run_times": ["HSE06 relaxation and search for lower electronic states in our DFT code, 3 runs (190 atoms): 20 to 26 s each on one H100.", "HSE06 in our DFT code: both charges' relaxations, the points of both curves, and the searches for lower electronic states (190 atoms): 134 s on one H100.", "HSE06 relaxation of the perfect supercell, and band edges in the primitive cell, in our DFT code (190 atoms): 22 s on one H200.", "HSE06 electron–phonon couplings with the band edges in our DFT code (190 atoms): 104 s on one H100.", "DD-r²SCAN in our DFT code: both charges' relaxations, the points of both curves, and the searches for lower electronic states (190 atoms): 222 s on one H100.", "DD-r²SCAN relaxation of the perfect supercell, and band edges in the primitive cell, in our DFT code (190 atoms): 14 s on one H200.", "HISS in our DFT code: both charges' relaxations, the points of both curves, and the searches for lower electronic states (190 atoms): 177 s on one H100.", "HISS relaxation of the perfect supercell, and band edges in the primitive cell, in our DFT code (190 atoms): 28 s on one H200.", "r²SCAN in our DFT code: both charges' relaxations, the points of both curves, and the searches for lower electronic states (190 atoms): 643 s on 32 vCPUs (AMD EPYC 9755).", "r²SCAN relaxation of the perfect supercell, and band edges in the primitive cell, in our DFT code (190 atoms): 12 s on 32 vCPUs (AMD EPYC)."]}